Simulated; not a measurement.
{"capacitor": "A film of tetragonal (P4mm) PbZr₀.₅Ti₀.₅O₃ (001), 11 cation planes thick, ending in (Zr,Ti)O₂, at the polar bulk's lattice, between O-ended RuO₂(101) electrodes", "model": "It's a periodic stack at 0 K, which starts as one domain with abrupt, coherent interfaces, though the search may move their outermost anions. One slab of the electrode joins the film's top to the next image's bottom, which shorts the capacitor. The cell's area is 95.4 Å², each plane has 6 of the film's cations, and the electrodes are strained onto it. The alloy is one ordered arrangement, with the same composition in every layer, so its gap can differ from a random alloy's. All but three planes at each face of the film move sideways as one, so in its middle the octahedra can't tilt, nor the film polarise in its plane.", "method": "Plane-wave PAW DFT in VASP 6.6.1 at 520 eV, with 2 irreducible k-points, Gaussian smearing of 0.15 eV and no spin. For each face the learned potential PET-MAD proposed structures, from a basin-hopping search of the registry and the outermost atoms' places, at one orientation of the electrode. Where it found several low ones, they were ranked by three DFT steps each, in a film of 9 cation planes whose middle was held as in the bulk. The whole stack's atoms and its third cell vector were then relaxed in r²SCAN+rVV10, with PET-MAD proposing the steps. Every other method is a single point on that structure. A barrier is the distance from the Fermi level to the film's band edge, extrapolated to its outermost cations along the straight line of the electrostatic potential at its middle's atoms, whose slope is the field. In a polar (001) fluorite that line is fitted with a tail from each face, which falls to 31% a plane, so its field is the one that the middle would have without the faces' distortions. r²SCAN+rVV10's edges are those of a crystal that repeats the film's middle, on a Γ-centred mesh and without spin–orbit coupling. Each other method's edges are those, moved by its difference from r²SCAN+rVV10 in the bulk. r²SCAN+rVV10, PBEsol, LDA and RPBE, whose gaps are too small, are each self-consistent in the whole stack, as is TASK, whose gap is wider. The values with HSE06's edges keep r²SCAN+rVV10's potential and Fermi level in the stack. HSE06's shift of the bulk's edges is calculated with the PAW file Pb_d, and everything else with Pb_d_GW. The polarisation is the Berry phase of the crystal that repeats the middle, and the displacement field adds the electrons' response to the film's field, by PBEsol's optical permittivity. A layer's offset is null where it lacks a fifth or more of the bulk's anions. A contact is a pair within 1.2 times the sum of its covalent radii, and isn't a bond where anions lie between two metals.", "known_errors": "These ideal interfaces miss our marks against measured ones, which are rough, oxidised and full of defects. Our 52 barriers with HSE06's edges are a mean of 0.6 eV (28%) off, counting three that we couldn't calculate as wholly wrong, and their changes between electrodes 0.47 eV (94%), with 71% of signs right. In GaN the Fermi level always came out too near the valence band, by up to 1.2 eV. In our own tests, HSE06 in the whole stack differed from its edges alone by a mean of 0.15 eV, and by up to 0.7 (25%). An electrode twice as thick moved two stacks' barriers by up to 0.07 eV (3%), and Quantum ESPRESSO matched VASP's PBEsol barriers to a mean of 0.01 eV (under 1%). The barriers' changes on switching also miss our mark. Eight are a mean of 0.7 eV (130%) from measured ones, which is worse than guessing no change. SrRuO₃'s screening length on BaTiO₃ is 2.1 and 3.4 times two measured ones. An electrode twice as thick moved two stacks' changes by 0.05 eV (14 and 10%). Faces of nearly the same energy can have very different barriers, and the search can miss a lower one. Between HfO₂, Hf₀.₅Zr₀.₅O₂ and ZrO₂ on one electrode, beyond the usual shift between those films, 30% of the barriers differed by over 0.25 eV (14% of their mean), and the worst by 2.5 eV, which can reverse the change on switching. So such a difference may come from the face that was found, and not from the film or electrode.", "numerical_checks": "The relaxation took 9 DFT points, and left a largest force of 0.019 eV/Å. A single point with spin ended with moments of up to 1.53 µB, on Ru, and an energy 1.132 eV a cell lower. A finer k-mesh moves PBEsol's barriers by up to 0.003 eV (0.1% of its gap), and the voltage across the film from -1.041 to -1.044 V (by 0%). Spin moves r²SCAN+rVV10's barriers by up to 0.104 eV (3.7% of its gap), and the voltage across the film from -1.181 to -1.278 V (by 8%).", "doubts": ["The electrode is strained by up to 5.5%."], "the_film's_bulk": {"lattice": "stress-free", "atoms_in_its_cell": 10, "that_cell's_r²SCAN+rVV10_edges_A": [5.64, 5.64, 4.257], "angles_deg": [90.0, 90.0, 90.0], "gaps_eV": {"r²SCAN+rVV10": 2.8, "PBEsol": 2.39, "LDA": 2.34, "RPBE": 2.49, "TASK": 3.41, "HSE06": 3.51}, "the_polar_phase's_r²SCAN+rVV10_polarisation_across_the_film_uC_per_cm2": 84.5, "its_PBEsol_optical_permittivity": 6.25}, "the_electrodes": {"crystal": "rutile RuO₂", "face": "O-ended RuO₂(101)", "r²SCAN+rVV10_bulk_a_b_c_A": [4.474, 4.474, 3.113], "principal_strains_to_fit_the_film_percent": [3.5, -5.5], "atomic_planes": 12, "atoms_in_its_first_plane": {"O": 8}}, "on_switching": {"about": "The downward state is the upward one inverted. Each polarity has its own lowest interfaces, so these include any change in their bonding or registry, which a real electrode may not follow. The effective screening length is ε₀ times the barrier's change over the displacement field's, and is negative where that bonding outweighs the imperfect screening.", "either_electrode": {"electron_barrier_with_the_polarisation_pointing_away_less_towards_it_eV": {"r²SCAN+rVV10": 1.18, "PBEsol": 1.04, "LDA": 1.05, "RPBE": 1.09, "TASK": 1.38, "the_methods_agree_in_sign": "yes", "PBEsol_on_a_finer_k-mesh": 1.04, "r²SCAN+rVV10_with_spin": 1.28}, "r²SCAN+rVV10_effective_screening_length_A": 0.083}}, "polarised_upwards": {"outcome": "It stays polar, with 78% of the bulk's polarisation across its middle.", "between_the_outermost_cation_planes_A": 20.93, "barriers_at_the_bottom_and_top_eV": {"HSE06's edges on r²SCAN+rVV10's line-up": {"for_electrons": [2.65, 1.47], "for_holes": [0.89, 2.07]}, "r²SCAN+rVV10": {"for_electrons": [2.35, 1.17], "for_holes": [0.49, 1.67]}, "PBEsol": {"for_electrons": [1.93, 0.89], "for_holes": [0.49, 1.53]}, "LDA": {"for_electrons": [1.89, 0.84], "for_holes": [0.48, 1.53]}, "RPBE": {"for_electrons": [2.03, 0.95], "for_holes": [0.49, 1.58]}, "TASK": {"for_electrons": [2.74, 1.37], "for_holes": [0.7, 2.07]}, "PBEsol_on_a_finer_k-mesh": {"for_electrons": [1.94, 0.89], "for_holes": [0.49, 1.53]}, "r²SCAN+rVV10_with_spin": {"for_electrons": [2.34, 1.06], "for_holes": [0.5, 1.77]}}, "upward_field_in_the_film_MV_per_cm": {"r²SCAN+rVV10": -5.6, "PBEsol": -5.0, "LDA": -5.0, "RPBE": -5.2, "TASK": -6.6}, "r²SCAN+rVV10_in_the_middle": {"upward_polarisation_of_its_structure_at_no_field_uC_per_cm2": 66.1, "upward_displacement_field_uC_per_cm2": 63.0, "strain_across_the_film_percent": -1.6}, "r²SCAN+rVV10_cation_planes_from_the_bottom": {"height_A": [0.0, 2.26, 4.23, 6.48, 8.41, 10.68, 12.6, 14.86, 16.81, 19.04, 20.93], "cations'_offset_above_their_layer's_anions_A": [0.35, 0.43, 0.27, 0.36, 0.27, 0.36, 0.27, 0.35, 0.29, 0.32, 0.18], "that_offset_in_the_bulk_A": [0.36, 0.48, 0.36, 0.48, 0.36, 0.48, 0.36, 0.48, 0.36, 0.48, 0.36], "states_at_the_Fermi_level_per_eV_and_cation": [0.044, 0.0082, 0.001, 0.00028, 5.4e-05, 2.4e-05, 3.5e-05, 0.00017, 0.001, 0.0065, 0.037], "cations'_mean_Bader_charge_e": [2.43, 1.4, 2.46, 1.41, 2.47, 1.41, 2.47, 1.4, 2.46, 1.36, 2.43]}, "r²SCAN+rVV10_interfaces": {"bottom": {"outermost_cations_to_the_electrode's_first_plane_A": 2.01, "that_plane's_buckling_A": 0.45, "outermost_non-metals'_heights_beyond_those_cations_A": {"O": [-0.55, -0.51, -0.49, -0.48, 0.43, 0.57, 0.6, 0.74, 0.81, 0.92, 1.1, 1.11]}, "contacts_from_the_film_to_the_electrode": [{"pair": "O–Ru", "per_nm2": 8.4, "shortest_and_mean_A": [1.83, 2.06]}, {"pair": "Ti–O", "per_nm2": 2.1, "shortest_and_mean_A": [1.96, 2.1]}, {"pair": "Zr–O", "per_nm2": 3.1, "shortest_and_mean_A": [2.03, 2.16]}, {"pair": "Ti–Ru", "per_nm2": 7.3, "shortest_and_mean_A": [3.06, 3.33]}, {"pair": "Zr–Ru", "per_nm2": 9.4, "shortest_and_mean_A": [3.15, 3.44]}], "the_film_is_reconstructed_here": "Its atoms under the outermost cations lie up to 0.5 Å from the bulk's sites.", "Bader_charge_of_the_electrode's_nearer_half_e_per_nm2": 0.78, "outermost_non-metals'_mean_Bader_charges_e": {"O": -1.15}, "search": "PET-MAD relaxed 192 structures, and DFT tried 4. In J/m² over the chosen one they had 0.00, 0.00, 0.03, 0.08 in r²SCAN+rVV10, roughly, and 0.00, 0.00, 0.06, 0.12 on PET-MAD."}, "top": {"outermost_cations_to_the_electrode's_first_plane_A": 1.64, "that_plane's_buckling_A": 0.22, "outermost_non-metals'_heights_beyond_those_cations_A": {"O": [-0.83, -0.76, -0.7, -0.63, -0.63, -0.49, 0.18, 0.23, 0.3, 0.33, 0.39, 0.41]}, "contacts_from_the_film_to_the_electrode": [{"pair": "Ti–O", "per_nm2": 3.1, "shortest_and_mean_A": [1.81, 1.84]}, {"pair": "Zr–O", "per_nm2": 5.2, "shortest_and_mean_A": [1.96, 2.14]}, {"pair": "O–Ru", "per_nm2": 6.3, "shortest_and_mean_A": [2.14, 2.24]}, {"pair": "Ti–Ru", "per_nm2": 8.4, "shortest_and_mean_A": [2.79, 3.26]}, {"pair": "Zr–Ru", "per_nm2": 8.4, "shortest_and_mean_A": [2.88, 3.25]}], "the_film_is_reconstructed_here": "Its atoms under the outermost cations lie up to 0.9 Å from the bulk's sites.", "Bader_charge_of_the_electrode's_nearer_half_e_per_nm2": -2.3, "outermost_non-metals'_mean_Bader_charges_e": {"O": -1.23}, "search": "PET-MAD relaxed 192 structures, and DFT tried 4. In J/m² over the chosen one they had 0.00, 0.00, 0.01, 0.00 in r²SCAN+rVV10, roughly, and 0.00, 0.00, 0.01, 0.01 on PET-MAD."}}, "r²SCAN+rVV10_structure": {"formula": "Ti18O166Zr18Pb30Ru32", "cell_A": [[5.64, 0.0, 0.0], [0.0, 16.919, 0.0], [0.335, -5.676, 33.789]], "only_these_atoms_are_printed": "those from 0.7 Å inside the outermost cations' planes to 3.7 Å outside", "atoms_x_y_z_A": "O 0.20 4.52 -3.65; O 2.99 4.86 -3.64; O 3.08 0.59 -3.61; O 0.27 0.30 -3.51; O 0.21 8.71 -3.50; O 3.00 8.95 -3.46; O 0.28 13.06 -3.41; O 3.13 13.35 -3.36; Ru 4.27 3.63 -2.83; Ru 1.49 1.60 -2.75; Ru 1.46 5.69 -2.72; Ru 1.46 9.96 -2.61; Ru 4.34 16.40 -2.58; Ru 4.35 12.07 -2.57; Ru 4.33 7.82 -2.57; Ru 1.50 14.25 -2.54; O 2.82 2.72 -2.30; O 5.55 2.44 -2.12; O 0.03 10.94 -2.08; O 0.03 6.63 -2.03; O 2.89 11.03 -1.94; O 2.90 6.74 -1.90; O 2.72 15.52 -1.86; O 5.52 15.11 -1.86; O 4.53 8.90 -1.11; O 4.24 0.57 -1.10; O 1.54 4.54 -0.92; O 4.43 4.23 -0.81; O 1.31 13.16 -0.74; O 1.44 1.45 -0.60; O 4.18 12.70 -0.57; O 1.48 9.71 -0.43; Ti 0.39 3.19 -0.37; Zr 2.43 11.64 -0.06; Zr 2.58 16.76 0.01; Zr 3.09 5.68 0.04; Ti 5.41 14.18 0.18; Ti 0.28 8.28 0.21; O 1.59 7.04 0.48; O 1.09 15.54 0.49; O 4.51 6.97 0.51; O 4.04 15.35 0.55; O 4.39 4.20 20.30; O 1.13 6.77 20.30; O 4.03 7.01 20.45; Zr 2.91 0.19 20.81; Ti 5.46 8.07 20.86; Zr 2.77 5.37 20.89; Ti 0.08 2.83 20.94; Ti 0.17 14.62 20.99; O 1.47 13.11 21.11; Zr 2.25 10.92 21.12; O 4.36 13.44 21.16; O 4.17 9.80 21.24; O 4.18 1.72 21.26; O 1.24 1.31 21.32; O 1.42 9.13 21.35; O 0.34 11.29 22.45; O 0.22 15.66 22.52; O 2.99 16.08 22.53; O 5.46 7.38 22.58; O 0.16 3.54 22.60; O 3.09 3.99 22.60; O 2.38 6.55 22.62; O 3.13 11.74 22.67; Ru 1.37 0.21 23.24; Ru 4.22 14.72 23.27; Ru 4.19 2.46 23.27; Ru 1.44 12.63 23.29; Ru 4.39 10.42 23.32; Ru 1.45 8.26 23.39; Ru 1.49 4.65 23.58; Ru 4.16 6.30 23.64; O 5.40 1.08 23.99; O 2.61 1.50 24.00; O 5.47 13.49 24.03; O 2.63 13.94 24.06; O 2.79 9.51 24.14; O 0.01 9.31 24.20; O 5.57 5.39 24.46; O 2.82 5.39 24.63"}}, "notes_on_the_results": {"doubts": ["In this stack, the top electrode's plane 1, counted from the film, rearranged, with atoms 0.6 Å (rms) from its crystal's sites.", "In this stack, spin moves r²SCAN+rVV10's barriers by up to 0.104 eV (3.7% of its gap), and the voltage across the film from -1.181 to -1.278 V (by 8%)."]}, "run_times": ["r²SCAN+rVV10 relaxation of the film's bulk crystal in VASP (10 atoms): 1,257 s on 32 vCPUs (AMD EPYC).", "r²SCAN+rVV10, PBEsol, LDA, RPBE, TASK band edges of the film's bulk crystal in VASP (10 atoms): 85 s on 32 vCPUs (Intel Xeon).", "r²SCAN+rVV10, HSE06 band edges of the film's bulk crystal in VASP (10 atoms): 693 s on 32 vCPUs (Intel Xeon).", "r²SCAN+rVV10 Berry phases and PBEsol optical permittivity of the film's bulk crystal in VASP (10 atoms): 936 s on 32 vCPUs (AMD EPYC).", "r²SCAN+rVV10 relaxation of an electrode's bulk crystal in VASP (6 atoms): 665 s on 16 vCPUs (AMD EPYC).", "search for an interface's structure with the learned potential PET-MAD, 2 runs (204 atoms): 1,258 to 1,756 s each on 32 vCPUs (AMD EPYC, Intel Xeon).", "first relaxation of a capacitor with the learned potential PET-MAD, 8 runs (234 to 264 atoms): 19 to 45 s each on 8 vCPUs (AMD EPYC).", "r²SCAN+rVV10 relaxation of a capacitor in VASP, with steps from PET-MAD, 8 runs (234 to 264 atoms): 5,759 to 17,948 s each on 32 vCPUs (AMD EPYC, Intel Xeon).", "r²SCAN+rVV10 single point of a capacitor in VASP, with Bader charges by critic2 (264 atoms): 4,219 s on 32 vCPUs (Intel Xeon).", "PBEsol, LDA, RPBE single points of a capacitor in VASP (264 atoms): 6,385 s on 32 vCPUs (AMD EPYC).", "PBEsol single point of a capacitor in VASP (264 atoms): 3,361 s on 32 vCPUs (Intel Xeon).", "r²SCAN+rVV10 single point of a capacitor with spin in VASP (264 atoms): 23,860 s on 32 vCPUs (AMD EPYC).", "r²SCAN+rVV10 single point of a capacitor with spin in VASP, with no result as it passed its time limit: 28,804 s on 32 vCPUs (Intel Xeon).", "TASK single point of a capacitor in VASP (264 atoms): 3,149 s on 32 vCPUs (AMD EPYC).", "r²SCAN+rVV10 band edges and Berry phase of a crystal that repeats the film's middle in VASP (10 atoms): 104 s on 32 vCPUs (AMD EPYC)."]}